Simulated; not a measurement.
{"title": "Diffusion of Cr through NbC, by Nb vacancies", "series": ["Cr in conducting carbides, on a metal's site", "Guests in NbC, on the Nb site"], "method": "Plane-wave PAW DFT in our DFT code, in a neutral periodic cell of the ideal crystal, of fixed size, at 0 K, with no zero-point energy or spin–orbit coupling. The learned potential PET-OMat-S 1.0 proposed starting structures, and gives none of the values. r²SCAN relaxed them with quicker settings: a 2×2×2 k-mesh, a smearing of 0.2 eV, coarser grids, larger cores for a host's late metals, and plane waves that fade out around 390 eV. r²SCAN's energies are single points at those structures, on a 5×5×5 mesh (interpolated from a coarser one) with that cutoff at 510 eV and a search for lower electronic and magnetic states, and are extrapolated from a smearing of 0.1 eV to none. PBEsol, RPBE and optB86b-vdW gave single points on the coarse mesh, with spin only where r²SCAN has moments and with those structures stretched to each one's own lattice, and take r²SCAN's correction for the mesh.", "search": "The potential found 18 forms and tried 104 paths between them. r²SCAN then made 15 relaxations, screened the saddles that could matter by single points, and made 3 climbing-image elastic bands, from bent starts. No saddle's vibrations were calculated. The search allows one vacancy, within 5.8 Å of the guest, and at most one host atom on a wrong site, so it leaves out clusters of vacancies. This is diffusion through the perfect lattice, while in a real film grain boundaries are often much faster.", "definitions": "The migration barrier is the highest saddle of the lowest path found on which the guest can travel without end, over the defect's lowest form. The pair has to travel as a whole, so the vacancy must also get round the guest, or leave it and come back. A binding energy is positive where the two attract. The activation energies are the highest saddle over the lone guest on its site, with and without the cost of making the vacancy, and hold at low temperature while few guests are paired. But where a vacancy costs less than the binding energy, most guests on these sites are paired in equilibrium, so the one with equilibrium vacancies counts from the pair, and equals the migration barrier. Clusters aren't allowed for. A guest that prefers another sort of site has to pay that difference too. A removed host atom goes to a reservoir at either of two limits. Each is where the host meets that pure element (body-centred cubic Nb; diamond) or, if that comes first, where the other element's vacancies cost nothing. Each method has its own limits, which are named as in r²SCAN. These are outer bounds, which ignore antisites, the host's other compounds and any that the guest would form. A relaxation volume is by how much the defect would swell a free crystal, and directions are on the conventional cell's three axes.", "known_errors": "Against measurements, the main method's activation energies with equilibrium vacancies, taken at a pure element's chemical potential or midway between the two and not at these records' narrower limits, were 51% off on average (2.25 eV, and at worst 101% too high, for Mo in MoSi₂) for 10 cases in TiC, ZrC, NbC, NiAl, MoSi₂, TiSi₂, CoSi₂ and TiN, and 9 were too high. That misses our mark for the values. The other functionals erred alike. The cell's size and the search's limits explain a part. The rest, which wasn't tested, is probably that real samples are off stoichiometry, and diffuse by clusters of defects or along boundaries. So diffusion in a real film may be many decades faster. The barrier wasn't checked apart from the other terms. In tests, a final mesh 1.6 times as dense moved 9 barriers by 0.01 eV on average (0.4% of their size, and 0.03 eV at most), and 21 vacancies' formation energies by 0.03 eV on average (1.4% of their size, and 0.13 eV at most). Cells of twice the size moved 14 barriers by 0.09 eV on average (3.0% of their size, and 0.39 eV at most), and 12 vacancies' formation energies by 0.07 eV on average (2.3% of their size, and 0.29 eV at most). VASP in our DFT code's place moved 7 barriers by 0.01 eV on average (0.3% of their size, and 0.02 eV at most), and 4 vacancies' formation energies by 0.01 eV on average (0.3% of their size, and 0.02 eV at most). The search can miss a lower path or form. Of 53 routes that a test searched again, twice as hard and with other potentials, 4 ended with a saddle or a resting form over 0.1 eV lower, and 2 with one that much higher, by up to 23% of the barrier. Binding energies are less sure in proportion. The denser mesh moved 7 of them by 0.03 eV on average (9% of their size, and 0.06 eV at most), and the larger cells moved 10 by 0.04 eV (10%, and 0.14 eV at most).", "host": {"name": "NbC", "structure": "rock salt", "space_group": "Fm-3m (225)", "r²SCAN lattice constants, Å": [4.482, 4.482, 4.482], "r²SCAN bulk modulus, GPa": 311, "supercell": "128 sites, at least 12.68 Å from their images", "formation energy, eV per atom": {"r²SCAN": -0.69, "PBEsol": -0.63, "RPBE": -0.61, "optB86b-vdW": -0.65}, "r²SCAN mean Bader charges, e": {"Nb": 1.85, "C": -1.85}, "r²SCAN chemical potentials, in eV from the pure elements'": {"Nb-rich (where C vacancies cost nothing)": {"Nb": -1.32, "C": -0.06}, "C-rich": {"Nb": -1.38, "C": 0.0}}}, "values": {"migration barrier, eV": {"r²SCAN": 4.68, "PBEsol": 4.59, "RPBE": 4.32, "optB86b-vdW": 4.49}, "vacancy's formation energy, eV": {"against pure Nb": {"r²SCAN": 4.43, "PBEsol": 4.94, "RPBE": 4.22, "optB86b-vdW": 4.68}, "Nb-rich (where C vacancies cost nothing)": {"r²SCAN": 3.11, "optB86b-vdW": 3.5}, "C-rich": {"r²SCAN": 3.04, "optB86b-vdW": 3.38}}, "activation energy with equilibrium vacancies, eV": {"Nb-rich (where C vacancies cost nothing)": {"r²SCAN": 7.69, "optB86b-vdW": 7.92}, "C-rich": {"r²SCAN": 7.62, "optB86b-vdW": 7.79}}, "binding energy of the lowest pair, eV": {"r²SCAN": 0.1, "PBEsol": 0.07, "RPBE": 0.08, "optB86b-vdW": 0.08}, "activation energy at a fixed concentration of vacancies, eV": {"r²SCAN": 4.58, "PBEsol": 4.51, "RPBE": 4.23, "optB86b-vdW": 4.42}, "r²SCAN binding energy of a pair 5.49 Å apart, partly with the quicker settings, eV": -0.04, "the path's highest hop that moves the guest": {"in which": "the guest moves 2.97 Å", "its top over the lowest pair, eV": {"r²SCAN": 3.22, "PBEsol": 3.17, "RPBE": 2.9, "optB86b-vdW": 3.1}}, "directions": "That barrier is for travel in all three dimensions.", "agreement": "r²SCAN, PBEsol, RPBE and optB86b-vdW put the migration barrier from 4.32 to 4.68 eV, a spread of 8% of r²SCAN's value."}, "rates": {"about": "Each is log₁₀ of a rate in s⁻¹, as ν exp(−E/kT) with that functional's energy. ν is 4.9 THz, the frequency in a sine-shaped well of the limiting hop's r²SCAN height, length and mass. That leaves out the entropy and the number of equivalent hops, which can add two or more decades, and an error of 0.1 eV is 0.75 decades at 400 °C.", "one pair's passages over the highest saddle": {"100 °C": {"r²SCAN": -50.5, "PBEsol": -49.3, "RPBE": -45.6, "optB86b-vdW": -48.0}, "400 °C": {"r²SCAN": -22.3, "PBEsol": -21.7, "RPBE": -19.6, "optB86b-vdW": -21.0}, "800 °C": {"r²SCAN": -9.3, "PBEsol": -8.9, "RPBE": -7.6, "optB86b-vdW": -8.4}}}, "the lowest form, in r²SCAN": {"form": "The guest is on a site of Nb, 0.02 Å from its centre. Empty site: Nb (4.5 Å from the guest).", "guest's nearest atoms' distances, Å": {"C": [2.15, 2.19, 2.21, 2.21, 2.21, 2.21]}, "guest's Bader charge, e": 1.37, "guest's Bader volume, Å³": 8.6, "guest's moment, μB": 2.36, "relaxation volume, Å³": -6.1, "atoms around the guest (x y z from it, Å)": "C 2.15 0.00 0.00; C -2.19 0.00 0.00; C 0.02 0.00 2.20; C 0.02 2.21 0.00; C 0.02 -2.21 0.00; C 0.02 0.00 -2.21; Nb -2.22 -2.21 -0.01; Nb -2.22 -0.01 -2.21; Nb -2.22 0.01 2.21; Nb -2.22 2.21 0.01; Nb 0.01 2.22 2.22; Nb 0.03 -2.23 -2.23; Nb 0.02 2.23 -2.23; Nb 0.02 -2.23 2.23; Nb 2.30 0.00 2.17; Nb 2.30 2.17 0.00; Nb 2.30 -2.18 -0.01; Nb 2.30 -0.01 -2.18"}, "the highest saddle, in r²SCAN": {"on a hop in which": "an atom of Nb moves 3.0 Å", "that atom's nearest atoms' distances, Å": {"C": [1.95, 2.01, 2.17, 2.18]}, "guest's nearest atoms' distances, Å": {"C": [2.01, 2.08, 2.08, 2.28, 2.29, 2.57], "Nb": [2.61]}, "guest's Bader charge, e": 1.26, "guest's Bader volume, Å³": 8.6, "guest's moment, μB": 1.84, "relaxation volume, Å³": 1.1, "guest's moment in the other methods, μB": {"PBEsol": 0.0, "RPBE": 1.0, "optB86b-vdW": 0.11}, "atoms around the guest (x y z from it, Å)": "C 0.15 2.00 -0.16; C 0.15 -0.22 2.06; C -2.07 -0.22 -0.16; C 2.24 -0.30 -0.27; C 0.25 -0.28 -2.26; C -0.08 -2.56 0.08; Nb 1.20 -1.95 -1.26; Nb -2.11 2.02 -0.16; Nb -2.07 -0.21 2.06; Nb 0.16 2.05 2.11; Nb 2.40 1.98 -0.17; Nb 0.16 1.97 -2.42; Nb 2.37 -0.31 2.03; Nb -2.04 -0.31 -2.37; Nb -2.12 -2.48 -0.20; Nb 0.19 -2.50 2.13"}, "path": {"about": "Energies here are r²SCAN's with the quicker settings, over form A, which is the lowest with the final ones. These hops can be repeated without end, and each round advances the guest by 1.58 Å along [1 0 -1] on average.", "forms": {"A": {"energy, eV": 0.0, "form": "The guest is on a site of Nb, 0.02 Å from its centre. Empty site: Nb (4.5 Å from the guest)."}, "B": {"energy, eV": 0.39, "form": "The guest is on a site of Nb, 0.1 Å from its centre. Empty site: Nb (3.1 Å from the guest)."}}, "hops": [{"from": "B", "to": "B", "in which": "an atom of Nb moves 3.0 Å", "top, eV": 4.54}, {"from": "B", "to": "B", "in which": "the guest moves 2.97 Å", "top, eV": 3.13}]}, "notes_on_the_results": {"doubts": ["In PBEsol and RPBE, unlike r²SCAN, this ideal crystal would gain by forming vacancies or its elements at any chemical potentials, so they have no values at the limits. In PBEsol that may come only from a slight distortion of the perfect supercell."]}, "run_times": ["r²SCAN relaxation of the perfect supercell, in our DFT code (128 atoms): 99 s on 16 vCPUs (AMD EPYC).", "r²SCAN single points at the full cutoff, on the fine mesh with a search for lower electronic states, and on the coarse mesh, in our DFT code, 2 runs (127 to 128 atoms): 698 to 961 s each on 16 vCPUs (AMD EPYC, Intel Xeon).", "single points in PBEsol, RPBE, optB86b-vdW, in our DFT code, 2 runs (127 to 128 atoms): 147 to 209 s each on 8 vCPUs (AMD EPYC, Intel Xeon).", "relaxations of a reference crystal or molecule in each functional, in our DFT code, 8 runs (1 to 8 atoms): 5 to 32 s each on 8 vCPUs (AMD EPYC, Intel Xeon).", "a search for forms and paths with the learned potential PET-OMat-S 1.0, which only proposes structures (127 atoms): 1,207 s on 8 vCPUs (Intel Xeon).", "a stretch of the search for the lowest path, which is many r²SCAN relaxations and elastic bands, in our DFT code (127 atoms): 251 s on one H100.", "r²SCAN single points at the full cutoff, on the fine mesh with a search for lower electronic states, and on the coarse mesh, in our DFT code, 4 runs (127 to 128 atoms): 33 to 37 s each on one H100.", "single points in PBEsol, RPBE, optB86b-vdW, in our DFT code, 2 runs (127 to 128 atoms): 25 to 71 s each on one H100.", "a search for single sites' forms with the learned potential PET-OMat-S 1.0, which only proposes structures, 2 runs (127 to 128 atoms): 72 to 439 s each on 4 vCPUs (AMD EPYC, Intel Xeon).", "r²SCAN relaxations of one site, in our DFT code, 2 runs (127 to 128 atoms): 772 to 807 s each on 8 vCPUs (AMD EPYC, AMD EPYC 9755)."]}